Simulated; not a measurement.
{"material": "amorphous Nb₇₁Bi₂₉ oxide", "nominal_atomic_percent": {"Bi": 9.03, "Nb": 22.12, "O": 68.85}, "how_its_cells_were_made": "The learned potential PET-MAD-S 1.6 cooled 6 melts of about 100 atoms (starting temperature 3800 to 4200 K) at 85 to 93 K/ps, with its pressure corrected to DFT's, to 45% of their starting temperature, and then to 300 K in a few ps. VASP, in r²SCAN+rVV10 without spin, then relaxed each glass's atoms and volume at 0 K. Springs kept the hot anions from pairing. So fast a quench leaves more disorder than a real glass has, and the composition may really crystallise or unmix.", "cells": 6, "density": {"method": "The volume that VASP's r²SCAN+rVV10 gave after the learned potential's quench.", "known_error": "It was 4% from the measured density (root mean square) in 45 oxide glasses and dense films.", "g_per_cm3": 5.54}, "thermal_conductivity": {"method": "Calculated by the harmonic theory of Allen and Feldman, in r²SCAN+rVV10 without spin, by our plane-wave PAW DFT code. That relaxed each cell's atoms again at its volume, to 0.003 eV/Å, and found its force constants by perturbation theory, at 500 eV and Γ. They were interpolated to 4×4×4 wavevectors, with the long-ranged forces of the Born charges. A mode's diffusivity sums its couplings to the others by the heat flux, and we gave that sum's delta function a Gaussian's standard deviation of 0.95 to 1.1 meV, which is four spacings of the lower half of the modes. The modes have Bose–Einstein statistics, and the structure is frozen at every temperature. Anharmonicity, the long free paths of sound waves, any electrons' heat and a film's interfaces are left out.", "known_error": "It usually reads low, and it failed its check on films. For about 55 bulk oxide glasses at room temperature, it gave a median 0.8 of the measured value, and 0.65 to 1.1 for eight in ten. About a quarter of those were measured as diffusivities, which we multiplied by our own heat capacities. For 19 oxide and nitride films the median was 0.8 too, but that range was 0.5 to 1.6, and it predicted the changes between one laboratory's films no better than assuming none. In–Zn and In–Ga–Zn oxides read 0.45 to 0.75, and no oxide of Hf or Zr could be checked. Other temperatures are nearly unchecked, and the cold values can be much lower still, as Si₃N₄'s was at 100 K.", "numerical_tests": "In tests on three to fourteen oxide cells each, other k-points, a higher cutoff or HSE06 moved the value at 300 K by under 2%. Twice the atoms moved Al₂O₃'s by 2%, and SiO₂'s by −1 ± 8%. VASP's force constants, with our own sum, agreed within 3% in two cells.", "at_300_k_w_per_m_k": 0.641, "its_standard_error_over_the_cells": 0.02, "by_cell_at_300_k_w_per_m_k": {"1": 0.627, "2": 0.683, "3": 0.672, "4": 0.587, "5": 0.588, "6": 0.69}, "thermal_diffusivity_at_300_k_mm2_per_s": 0.307, "by_temperature_w_per_m_k": {"100 K": 0.332, "150 K": 0.45, "200 K": 0.534, "250 K": 0.596, "300 K": 0.641, "400 K": 0.7, "500 K": 0.733, "600 K": 0.754}}, "minimum_thermal_conductivity": {"method": "Cahill and Pohl's formula, for comparison, with the speeds of sound from Voigt's averages of VASP's r²SCAN+rVV10 elastic constants. For those a learned potential proposed how the ions follow a strain.", "known_error": "For about 75 oxides and nitrides, the value at 300 K was a median 1.0 times the measured one, and 0.7 to 1.6 for eight in ten. Such cells' Young's moduli average about a fifth under the measured ones, so the speeds are probably a tenth low.", "longitudinal_and_transverse_speeds_km_per_s": [3.84, 2.12], "at_300_k_w_per_m_k": 0.69, "at_high_temperature_w_per_m_k": 0.73}, "thermodynamics": {"method": "Our harmonic sums over the same r²SCAN+rVV10 modes of our DFT code, at constant volume.", "known_error": "They weren't checked against measurements. They leave out anharmonicity, expansion, the glass transition and the configurational entropy.", "heat_capacity_j_per_g_k": {"100 K": 0.173, "150 K": 0.248, "200 K": 0.304, "250 K": 0.346, "300 K": 0.377, "400 K": 0.418, "500 K": 0.441, "600 K": 0.455}, "vibrational_entropy_at_300_k_j_per_k_and_mole_of_atoms": 22.1, "zero_point_energy_mev_per_atom": 66.4}, "vibrations": {"method": "Our sums over the same harmonic r²SCAN+rVV10 modes and Allen–Feldman diffusivities of our DFT code, with the cells pooled. A participation ratio is 1 where all atoms share a mode's energy equally.", "known_error": "They weren't checked against measurements. In four cells of various glasses, VASP's wavenumbers agreed within about 5 cm⁻¹ (root mean square). So small a cell describes the lowest band poorly, and overstates a localised mode's participation ratio.", "columns": ["per cent of the modes", "their mean diffusivity in mm²/s", "per cent of the conductivity at 300 K", "their mean participation ratio at Γ", "per cent of the infrared intensity at Γ, by the Born charges of every cell"], "by_wavenumber_per_cm": {"0 to 50": [4.0, 0.551, 9.3, 0.16, 0.3], "50 to 100": [9.4, 0.356, 14.1, 0.22, 1.5], "100 to 150": [9.0, 0.323, 12.0, 0.37, 3.0], "150 to 200": [9.2, 0.306, 11.3, 0.43, 4.0], "200 to 250": [9.3, 0.318, 11.5, 0.4, 7.2], "250 to 300": [8.3, 0.312, 9.6, 0.4, 6.6], "300 to 350": [7.3, 0.294, 7.5, 0.39, 7.1], "350 to 400": [6.6, 0.239, 5.2, 0.33, 6.2], "400 to 450": [6.1, 0.206, 3.9, 0.26, 5.8], "450 to 500": [5.2, 0.203, 3.0, 0.23, 7.8], "500 to 550": [3.9, 0.199, 2.0, 0.19, 8.0], "550 to 600": [3.8, 0.276, 2.5, 0.21, 11.8], "600 to 650": [3.8, 0.285, 2.3, 0.21, 9.5], "650 to 700": [3.2, 0.307, 1.9, 0.23, 8.6], "700 to 750": [2.4, 0.323, 1.3, 0.23, 5.0], "750 to 800": [2.0, 0.357, 1.0, 0.21, 2.3], "800 to 850": [2.4, 0.258, 0.8, 0.19, 2.2], "850 to 900": [2.7, 0.21, 0.7, 0.15, 1.9], "900 to 950": [1.5, 0.119, 0.2, 0.08, 1.0], "950 to 1000": [0.3, 0.032, 0.0, 0.03, 0.1]}}, "dielectric_response": {"method": "Perturbation theory in r²SCAN+rVV10 by our DFT code, on a shifted 2×2×2 mesh, with the ions' part from the harmonic modes at Γ. One soft mode can dominate that part in a cell, so these are medians over every cell.", "known_error": "These weren't themselves checked against measurements. In 356 oxide cells both constants were a median 2% above those of a method in VASP, whose static constant erred by about 25% against measured oxides. That one was 1.6 to 1.8 times too high for five of nine films with much La or Zr, and only 0.4 to 0.6 of the four highest measured constants, those of Nb₂O₅, SrTa₂O₆, LaLuO₃ and a bismuth borate.", "electronic_dielectric_constant": 4.65, "static_dielectric_constant": 28.1, "mean_born_charges_e": {"Bi": 4.56, "Nb": 5.96, "O": -2.52}}, "run_times": ["r²SCAN+rVV10 relaxation, perturbation theory with a field and Allen–Feldman sums in our DFT code, 6 runs (96 to 103 atoms): 605 to 852 s each on 16 vCPUs (AMD EPYC)."]}